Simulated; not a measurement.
{"formula": "CaCoGe2", "space_group": "Cmcm", "property": "optical response and colour of a metal", "method": {"name": "r²SCAN", "program": "dft", "known_error": "In our tests on 21 metals, its reflectance near 633 nm missed the measured one by 4 percentage points in the median, but by 19 to 28 in copper, TiN and AuAl₂, and in an earlier test by 38 in VN."}, "notes": ["The spectrum is that of independent particles, without local fields or spin–orbit coupling. The free electrons' damping isn't calculated, but taken as 0.1 eV. The transitions between bands are smeared by 0.1 eV, and their lifetimes, which would smooth peaks and dips, are left out.", "A reflectance is a flat surface's at normal incidence, and the colour is that of its mirror reflection in daylight. They and ε are means over polarisations. The film is free-standing and has that mean ε, and the sunlight is AM1.5G. The sphere is far smaller than the wavelength, and a value for a range is a mean over photon energy. The dip is the lowest clear local minimum from 390 to 750 nm, and its place is only rough.", "The lowest plasmon is taken as the first energy at which ε₁ rises through zero with an ε₂ under 2, or under 5 if that zero is sharp. The strongest peak of energy loss can lie far higher. Over 8 eV ε₁ often grazes zero, so the plasmon can be many eV wide, and another zero could have counted. Its energy hasn't been tested against measurement.", "The remaining notes are on the crystal's structure and ground state.", "r²SCAN puts the magnetic metals Cr, Fe and Co too low in energy beside many of their compounds, so one that has been made can seem unstable, most of all where that element is among its competing phases."], "values": {"unscreened_plasma_energy_of_free_electrons_eV": 4.43, "least_unscreened_plasma_energy_over_polarisations_eV": 3.43, "polarisation_of_plasmon_and_onset": "along c", "lowest_plasmon_eV": 15.62, "interband_onset_eV": null, "reflectance_percent": {"450 nm": 36, "550 nm": 38, "633 nm": 48, "650 nm": 49}, "permittivity_at_633_nm": {"ε1": -2.8, "ε2": 9.8}, "dip_in_reflectance": {"wavelength_nm": 480, "reflectance_percent": 35}, "interband_ε2": {"0.5 eV": 51, "0.75 eV": 38, "1 eV": 27, "1.25 eV": 20, "1.5 eV": 17, "2 eV": 9.3, "3 eV": 10, "5 eV": 9.1}, "plasmonic_quality_−ε1/ε2_at_633_nm": 0.29, "colour_CIELAB": {"L*": 69, "a*": 7, "b*": 5, "C*": 9}, "sunlight_absorbed_by_an_opaque_piece_percent": 45, "daylight_through_a_10_nm_film_percent": 45, "width_of_hyperbolic_range_eV": 0.0, "absorption_of_a_small_sphere_in_water_um2_per_um3": {"400 to 700 nm": 20, "700 to 1350 nm": 8.1}, "mean_interband_ε2_from_800_to_2500_nm": 28}, "structure": {"cell": {"a": 4.274, "b": 16.619, "c": 4.084}, "sites": [["Ca", "4c", 0, 0.1077, 0.25], ["Co", "4c", 0, 0.3178, 0.25], ["Ge", "4c", 0, 0.4544, 0.25], ["Ge", "4c", 0, 0.7508, 0.25]], "relaxed_in": "r²SCAN", "starting_structure": "a calculated one from the Alexandria database"}, "ground_state": {"method": "r²SCAN", "program": "dft", "energy_above_hull_meV_per_atom": 44, "magnetic_order": "none"}, "notes_on_the_results": {"notes": ["The free electrons' plasma energy is 4.43 eV (4.4 along a, 3.4 along b and 5.3 along c). The plasmon is given for light polarised along c, where the crystal conducts best. That polarisation's ε₁ first rises through zero at 2.14 eV, but with an ε₂ of 9.7 that is too damped to count as a plasmon. The lowest zero that is sharp, or has little loss, is the plasmon at 15.62 eV.", "Up to 8 eV, the mean ε₂ of the transitions between bands has a local peak of 11 at 3.4 eV. For light polarised along c, the ε₂ of the transitions between bands is already over 1 at 0.3 eV, the lowest energy that is looked at, so no onset is given. A clear window, in which it stays under 1 just above the plasmon, is looked for only where the plasmon lies under 5 eV.", "At 633 nm, by axis, ε is 0.10 + 7.0i along a, −6.8 + 12i along b and −1.8 + 11i along c. Depending on the polarisation, it reflects 36% along a, 60% along b and 47% along c, a contrast of 24 points.", "The absorption of a small sphere of it in water has no strong, clear peak between 0.5 and 5 eV, but rises to 55 μm² per μm³ by 5 eV. The sphere's plasmon needs ε₁ near −3.5 and a small ε₂.", "From 3.46 eV to 4.94 eV, ε₁ is negative for one polarisation and positive for another, and that is the widest of several such stretches. But to count as hyperbolic it has to be larger in size than ε₂ in both, and no such range is 0.05 eV wide. Within that stretch it comes nearest at 4.12 eV, where ε is 4.5 + 9.6i along a, −2.6 + 8.1i along b and −0.91 + 10i along c."]}, "run_times": {"this_property": ["r²SCAN single point with independent-particle optics (8 atoms, 448 k-points, 224-point k-mesh for the optics, 121 bands, k·p interpolation between the k-points): 1.9 min on 4 vCPUs (Intel Xeon)."]}}